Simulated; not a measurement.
{"formula": "BaCoZn2Ga", "space_group": "P4/mmm", "property": "Bader charges", "method": {"name": "r²SCAN, with Bader's analysis of the density", "program": "our DFT code", "known_error": "In our tests on over 100 crystals, our DFT code's and VASP's mean charges of an element differed by 0.01 e in the median, and by about 0.3 e at most, in perchlorates, where our DFT code's match a calculation with all the electrons."}, "notes": ["A Bader charge is not an oxidation state: in a salt it's usually smaller, and in an alloy it also counts how the atoms share the space.", "Our own script averages the atoms' charges, and gives any maximum of the density on a bond between two like atoms of a non-metal or metalloid to those atoms.", "Electrons between the atoms, as in an electride, count as an atom's unless the density has a maximum there.", "The remaining notes are on the crystal's structure and ground state.", "r²SCAN puts the magnetic metals Cr, Fe and Co too low in energy beside many of their compounds, so one that has been made can seem unstable, most of all where that element is among its competing phases."], "caution": "The crystal's structure or ground state is in some doubt; see the notes after the results.", "values": {"mean_charges_e": {"Ba": 1.18, "Co": -0.61, "Zn": -0.17, "Ga": -0.22}, "mean_basin_volumes_Å3": {"Ba": 26.1, "Co": 16.3, "Zn": 20.3, "Ga": 22.0}}, "structure": {"cell": {"a": 4.771, "c": 4.61}, "sites": [["Ba", "1a", 0, 0, 0], ["Co", "1d", 0.5, 0.5, 0.5], ["Zn", "2e", 0, 0.5, 0.5], ["Ga", "1c", 0.5, 0.5, 0]], "relaxed_in": "r²SCAN", "starting_structure": "a calculated one from the Alexandria database"}, "ground_state": {"method": "r²SCAN", "program": "our DFT code", "energy_above_hull_meV_per_atom": 95, "magnetic_order": "antiferromagnetic"}, "notes_on_the_results": {"notes": ["The remaining notes are on the crystal's structure and ground state.", "Only some starts reach its moments, and DFT often gives such a metal moments that the real one lacks, so this one's may not be real."]}, "run_times": {"this_property": ["Our DFT code, r²SCAN single point with Bader charges (10 atoms, 432 k-points, spin-polarised): 22 s on 16 vCPUs (AMD EPYC)."]}}